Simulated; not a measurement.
{"formula": "U3Si", "space_group": "I4/mcm", "property": "relaxed structure and ground state", "method": {"name": "r²SCAN+rVV10", "program": "dft", "spin_orbit_shift_from": {"band gap": "r²SCAN+rVV10+SOC", "formation energy": "r²SCAN+rVV10+SOC"}, "in_general": "The crystal is relaxed with density functional theory in a plane-wave PAW code, using r²SCAN+rVV10, with spin. That is r²SCAN, a meta-GGA functional, with the nonlocal rVV10 term for dispersion forces. DFT starts from a learned potential's guess (PET-MAD or PET-OMat) where that lies near the starting structure, and from the starting structure too where the guess goes far. A few collinear magnetic orders are tried wherever a moment survives, and the relaxation keeps the starting symmetry unless such an order lowers it. All this is at 0 K, for perfectly ordered crystals, without zero-point energy, spin–orbit coupling or a Hubbard U.", "caveats": ["The moments on uranium are the spins alone, without the orbital moment, which opposes the spin and is usually as large or larger. The real moments on uranium, and their order, may be quite different, and in many such metals they vanish.", "DFT can miss strong correlation in the 5f bands of uranium, so the real states at the Fermi level may be quite different.", "In our tests, r²SCAN's volumes for metals with moments on uranium ran from 4% too small to 7% too large."]}, "notes": ["A partly filled 5f shell has several states in r²SCAN, and a calculation can end in one that is up to 0.1 eV per atom above the lowest, with another gap and another ranking of the magnetic orders. In our tests, r²SCAN's volumes for metals with moments on uranium ran from 4% too small to 7% too large.", "The moments on uranium are the spins alone, without the orbital moment, which opposes the spin and is usually as large or larger. The real moments on uranium, and their order, may be quite different, and in many such metals they vanish.", "Uranium has no stable isotope, so this crystal is radioactive."], "values": {"volume_Å3_per_atom": 18.79, "density_g_per_cm3": 16.39, "formation_energy_eV_per_atom": -0.242, "cohesive_energy_eV_per_atom": 5.95, "band_gap_eV": 0.0, "formation_energy_with_spin_orbit_eV_per_atom": -0.255, "band_gap_with_spin_orbit_eV": 0.0, "magnetic_order": "ferromagnetic", "net_spin_moment_μB_per_formula_unit": 1.5, "largest_atomic_spin_moment_μB": 0.51}, "structure": {"cell": {"a": 5.94, "c": 8.524}, "sites": [["U", "4b", 0, 0.5, 0.25], ["U", "8h", 0.2197, 0.7197, 0], ["Si", "4a", 0, 0, 0.25]], "relaxed_in": "r²SCAN+rVV10", "starting_structure": "a measured one from the Crystallography Open Database", "before_relaxation": {"space_group": "I4/mcm", "cell": {"a": 6.033, "c": 8.69}, "sites": [["U", "4b", 0, 0.5, 0.25], ["U", "8h", 0.226, 0.726, 0], ["Si", "4a", 0, 0, 0.25]]}}, "measured": ["Measured at an unlisted temperature: a = 6.033 Å and c = 8.690 Å (Kimmel and Nadiv, Acta Crystallographica B 31, 1351, 1975; COD 2106537). The relaxed volume is 4.9% smaller. In the measured cell, the relaxed fractional coordinates put every atom within 0.06 Å of its measured place."], "notes_on_the_results": {"notes": ["Relaxed U₃Si: space group I4/mcm, 8 atoms in the primitive cell, 18.79 Å³ per atom, 16.39 g/cm³", "Neighbours: U1 has 8 U (4 at 2.82 and 4 at 3.18 Å) and 4 Si at 2.97 Å [cuboctahedron]. U2 has 9 U (8 at 2.82 to 3.18 and 1 at 3.69 Å) and 4 Si at 3.00 Å. Si has 12 U (4 at 2.97 and 8 at 3.00 Å) [cuboctahedron].", "Formation energy: −0.242 eV per atom, from α-U (space group Cmcm) and Si (space group Fd-3m).", "Cohesive energy: 5.95 eV per atom, from free atoms. The elements' own are U 6.01, Si 4.82. U's measured enthalpy of sublimation is 5.5 eV (the OECD NEA's Chemical Thermodynamics). The method's error in an element's own can carry over to a compound's. The calculated values leave out spin–orbit coupling, which raises the cohesive energy of this crystal by 0.01 eV per atom, to 5.96. That estimate combines the change in its formation energy with those in the elements' own cohesive energies.", "Magnetism: undecided, since the lowest states are too close to rank with confidence. One has opposed spins and no net moment, and the results here are for another, which is ferromagnetic, with a net moment of 1.50 μB per formula unit (μ₀M = 0.233 T). The moments within atomic spheres, whose radii are about 0.4 of each atom's shortest bond and so grow with it, are U1 0.27, U2 0.51 μB. DFT often gives a metal weak moments that the real one lacks, so these may not be real.", "This is the lowest state found from 16 collinear starts. On the structure relaxed from parallel spins, rougher runs with fewer k-points give the states these energies in meV per U, by the share of pairs that are opposed: parallel, 0; half of U2–U2 at 2.99 Å, all at 3.69 Å and all at 4.29 Å (0.5 μB on only 2/3 of the U), +4.3; none of U2–U2 at 2.99 Å, none at 3.69 Å and all at 4.29 Å (0.5 μB on only 2/3 of the U), +4.4. With each relaxed and with the full k-points, the best other state lies 3.8 meV per U higher. The list leaves out further states, from +4.8 up.", "Band gap (r²SCAN+rVV10): none, so it is a metal. The density of states at the Fermi level, averaged over about 0.1 eV, is 1.57 per eV per atom. Its spin polarisation is 29%, in favour of the majority spin. DFT can miss strong correlation in the 5f bands of uranium, so the real states at the Fermi level may be quite different.", "In r²SCAN+rVV10 it is a metal with spin–orbit coupling and without it. The coupling raises the density of states at the Fermi level by 0.15 per eV per atom, to 1.72.", "Spin moments in μB with the coupling (and without it, on the same k-mesh), started from the ground state's own along c: U 0.26 to 0.38 (0.31 to 0.52), net 1.21 (1.59) per formula unit. Orbital moments aren't counted.", "In r²SCAN+rVV10 the coupling lowers the formation energy by 0.013 eV per atom, to −0.255."]}, "run_times": {"this_calculation": ["r²SCAN+rVV10 single point, 11 runs (8 atoms): from 10 s (200 k-points, light settings) to 3.3 min (200 k-points, spin-polarised, light settings) on 4 vCPUs, summing to 12 min.", "r²SCAN+rVV10 single point, 9 runs (spin-polarised): from 34 s (8 atoms, 200 k-points, light settings) to 71 s (8 atoms, 600 k-points) on 16 vCPUs, summing to 7.2 min.", "r²SCAN+rVV10 relaxation, 2 runs (8 atoms, spin-polarised): 76 s (7×7×7 k-mesh, 7 steps) and 3.8 min (600 k-points, 5 steps) on 16 vCPUs (AMD EPYC).", "r²SCAN+rVV10 single point with band energies (8 atoms, 600 k-points, bands at 145 k-points, spin-polarised): 32 s on 16 vCPUs (AMD EPYC).", "r²SCAN+rVV10 single point with density of states (8 atoms, 5×5×5 k-mesh, 10×10×10 k-mesh for the density of states, spin-polarised): 21 s on 16 vCPUs (AMD EPYC).", "r²SCAN+rVV10+SOC single point with density of states (8 atoms, 5×5×5 k-mesh, 10×10×10 k-mesh for the density of states): 1.8 min on 16 vCPUs (AMD EPYC).", "Together these used 4.8 vCPU-hours."]}}